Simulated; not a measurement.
{"series": "on hydroxylated wurtzite ZnO(10-10), with 3.0 terminal OH, 3.0 bridging OH and 3.0 H₂O per nm²: AlL₃ binds at O–H and loses L as HL", "what_changes": "the ligand L", "about": "These values are gathered from the members' own records, and the series may have further members that aren't given here. A pair of members is compared in the methods that have both. The methods disagree on it if two put it in opposite orders, each by more than any stated margin, and it's otherwise too close to tell if one is within that margin. Signs are counted likewise. A percentage is null where the mean size is within the margin. Agreement between methods doesn't show that they're right.", "quantities": [{"quantity": "the barrier from the lowest earlier minimum on the surface to the saddle, in eV", "methods_and_checks": ["Plane-wave PAW DFT on slabs in the DFT code, with no zero-point terms. A learned potential proposed the structures, r²SCAN+rVV10 converged them, and any other method is a single point on those. This sort of step missed our check against measurements. Against 4 measured apparent activation energies, of silanes with silica's OH and of water with Al–CH₃, with zero-point terms added, r²SCAN+rVV10 was off by 0.27 eV on average (31% of their mean size), and too low in 2. On the same structures the error was 0.26 eV (30%) in HSE06-D3(BJ), 0.28 eV (33%) in rev-vdW-DF2, 0.48 eV (56%) in RPBE. Of 5 differences over 0.3 eV between those cases, r²SCAN+rVV10 had the right sign in 3, and was off by 0.45 eV (55%) on average. One reference was measured in supercritical CO₂, and one is our slope through two measured rates. No barrier of a metal precursor, or on a nitride, was checked. As a rough test of energies, one molecule's ligand exchanges in r²SCAN+rVV10 released this share of a whole cycle's measured heat, which includes the film's condensation: 72% for Al₂O₃. RPBE has no dispersion term, so can put a state that dispersion binds, as it does a large adsorbed molecule, far too high. The methods' agreement is therefore also counted without it."], "members": [{"member": "Cl (monomer)", "note": "Its own record lists a doubt. Its barrier is out of a deeper well, in which a bond has already changed.", "r²SCAN+rVV10": 0.83, "HSE06-D3(BJ)": 0.91, "rev-vdW-DF2": 0.7, "RPBE": 0.71, "ωB97M-V": 0.9}, {"member": "Me (monomer)", "r²SCAN+rVV10": 0.53, "HSE06-D3(BJ)": 0.59, "rev-vdW-DF2": 0.46, "RPBE": 0.37, "ωB97M-V": 0.68}], "agreement": {"margin": 0.03, "all methods but RPBE": {"on_each_member's_sign": {"agree": 2, "disagree": 0}, "on_each_pair's_order": {"agree": 1, "disagree": 0}}, "all methods": {"on_each_member's_sign": {"agree": 2, "disagree": 0}, "on_each_pair's_order": {"agree": 1, "disagree": 0}}, "HSE06-D3(BJ) against r²SCAN+rVV10": {"on_each_member's_sign": {"agree": 2, "disagree": 0}, "on_each_pair's_order": {"agree": 1, "disagree": 0}, "mean_difference": 0.07, "mean_absolute_difference_as_percent_of_the_mean_size": 10.3, "mean_absolute_difference_in_changes_between_members_as_percent_of_their_mean_size": 6.7}, "rev-vdW-DF2 against r²SCAN+rVV10": {"on_each_member's_sign": {"agree": 2, "disagree": 0}, "on_each_pair's_order": {"agree": 1, "disagree": 0}, "mean_difference": -0.1, "mean_absolute_difference_as_percent_of_the_mean_size": 14.7, "mean_absolute_difference_in_changes_between_members_as_percent_of_their_mean_size": 20.0}, "ωB97M-V against r²SCAN+rVV10": {"on_each_member's_sign": {"agree": 2, "disagree": 0}, "on_each_pair's_order": {"agree": 1, "disagree": 0}, "mean_difference": 0.11, "mean_absolute_difference_as_percent_of_the_mean_size": 16.2, "mean_absolute_difference_in_changes_between_members_as_percent_of_their_mean_size": 26.7}, "RPBE against r²SCAN+rVV10": {"on_each_member's_sign": {"agree": 2, "disagree": 0}, "on_each_pair's_order": {"agree": 1, "disagree": 0}, "mean_difference": -0.14, "mean_absolute_difference_as_percent_of_the_mean_size": 20.6, "mean_absolute_difference_in_changes_between_members_as_percent_of_their_mean_size": 13.3}}}, {"quantity": "the largest rise on the whole way from the reactants to the products, any desorption included, in eV", "methods_and_checks": ["Plane-wave PAW DFT on slabs in the DFT code, with no zero-point terms. A learned potential proposed the structures, r²SCAN+rVV10 converged them, and any other method is a single point on those. This sort of step missed our check against measurements. Against 4 measured apparent activation energies, of silanes with silica's OH and of water with Al–CH₃, with zero-point terms added, r²SCAN+rVV10 was off by 0.27 eV on average (31% of their mean size), and too low in 2. On the same structures the error was 0.26 eV (30%) in HSE06-D3(BJ), 0.28 eV (33%) in rev-vdW-DF2, 0.48 eV (56%) in RPBE. Of 5 differences over 0.3 eV between those cases, r²SCAN+rVV10 had the right sign in 3, and was off by 0.45 eV (55%) on average. One reference was measured in supercritical CO₂, and one is our slope through two measured rates. No barrier of a metal precursor, or on a nitride, was checked. As a rough test of energies, one molecule's ligand exchanges in r²SCAN+rVV10 released this share of a whole cycle's measured heat, which includes the film's condensation: 72% for Al₂O₃. RPBE has no dispersion term, so can put a state that dispersion binds, as it does a large adsorbed molecule, far too high. The methods' agreement is therefore also counted without it."], "members": [{"member": "Cl (monomer)", "note": "Its own record lists a doubt. Its barrier is out of a deeper well, in which a bond has already changed.", "r²SCAN+rVV10": 1.14, "HSE06-D3(BJ)": 1.16, "rev-vdW-DF2": 0.94, "RPBE": 0.71, "ωB97M-V": 1.07}, {"member": "Me (monomer)", "r²SCAN+rVV10": 0.53, "HSE06-D3(BJ)": 0.59, "rev-vdW-DF2": 0.46, "RPBE": 0.37, "ωB97M-V": 0.68}], "agreement": {"margin": 0.03, "all methods but RPBE": {"on_each_member's_sign": {"agree": 2, "disagree": 0}, "on_each_pair's_order": {"agree": 1, "disagree": 0}}, "all methods": {"on_each_member's_sign": {"agree": 2, "disagree": 0}, "on_each_pair's_order": {"agree": 1, "disagree": 0}}, "HSE06-D3(BJ) against r²SCAN+rVV10": {"on_each_member's_sign": {"agree": 2, "disagree": 0}, "on_each_pair's_order": {"agree": 1, "disagree": 0}, "mean_difference": 0.04, "mean_absolute_difference_as_percent_of_the_mean_size": 4.8, "mean_absolute_difference_in_changes_between_members_as_percent_of_their_mean_size": 6.6}, "rev-vdW-DF2 against r²SCAN+rVV10": {"on_each_member's_sign": {"agree": 2, "disagree": 0}, "on_each_pair's_order": {"agree": 1, "disagree": 0}, "mean_difference": -0.135, "mean_absolute_difference_as_percent_of_the_mean_size": 16.2, "mean_absolute_difference_in_changes_between_members_as_percent_of_their_mean_size": 21.3}, "ωB97M-V against r²SCAN+rVV10": {"on_each_member's_sign": {"agree": 2, "disagree": 0}, "on_each_pair's_order": {"agree": 1, "disagree": 0}, "mean_difference": 0.04, "mean_absolute_difference_as_percent_of_the_mean_size": 13.2, "mean_absolute_difference_in_changes_between_members_as_percent_of_their_mean_size": 36.1}, "RPBE against r²SCAN+rVV10": {"on_each_member's_sign": {"agree": 2, "disagree": 0}, "on_each_pair's_order": {"agree": 1, "disagree": 0}, "mean_difference": -0.295, "mean_absolute_difference_as_percent_of_the_mean_size": 35.3, "mean_absolute_difference_in_changes_between_members_as_percent_of_their_mean_size": 44.3}}}, {"quantity": "the saddle's energy from the gas, in eV", "methods_and_checks": ["Plane-wave PAW DFT on slabs in the DFT code, with no zero-point terms. A learned potential proposed the structures, r²SCAN+rVV10 converged them, and any other method is a single point on those. This sort of step missed our check against measurements. Against 4 measured apparent activation energies, of silanes with silica's OH and of water with Al–CH₃, with zero-point terms added, r²SCAN+rVV10 was off by 0.27 eV on average (31% of their mean size), and too low in 2. On the same structures the error was 0.26 eV (30%) in HSE06-D3(BJ), 0.28 eV (33%) in rev-vdW-DF2, 0.48 eV (56%) in RPBE. Of 5 differences over 0.3 eV between those cases, r²SCAN+rVV10 had the right sign in 3, and was off by 0.45 eV (55%) on average. One reference was measured in supercritical CO₂, and one is our slope through two measured rates. No barrier of a metal precursor, or on a nitride, was checked. As a rough test of energies, one molecule's ligand exchanges in r²SCAN+rVV10 released this share of a whole cycle's measured heat, which includes the film's condensation: 72% for Al₂O₃. RPBE has no dispersion term, so can put a state that dispersion binds, as it does a large adsorbed molecule, far too high. The methods' agreement is therefore also counted without it."], "members": [{"member": "Cl (monomer)", "note": "Its own record lists a doubt. Its barrier is out of a deeper well, in which a bond has already changed.", "r²SCAN+rVV10": -2.07, "HSE06-D3(BJ)": -2.13, "rev-vdW-DF2": -1.74, "RPBE": -0.75, "ωB97M-V": -2.01}, {"member": "Me (monomer)", "r²SCAN+rVV10": -1.08, "HSE06-D3(BJ)": -0.98, "rev-vdW-DF2": -0.82, "RPBE": 0.03, "ωB97M-V": -0.9}], "agreement": {"margin": 0.03, "all methods but RPBE": {"on_each_member's_sign": {"agree": 2, "disagree": 0}, "on_each_pair's_order": {"agree": 1, "disagree": 0}}, "all methods": {"on_each_member's_sign": {"agree": 1, "disagree": 0, "too_close_to_tell": 1}, "on_each_pair's_order": {"agree": 1, "disagree": 0}}, "HSE06-D3(BJ) against r²SCAN+rVV10": {"on_each_member's_sign": {"agree": 2, "disagree": 0}, "on_each_pair's_order": {"agree": 1, "disagree": 0}, "mean_difference": 0.02, "mean_absolute_difference_as_percent_of_the_mean_size": 5.1, "mean_absolute_difference_in_changes_between_members_as_percent_of_their_mean_size": 16.2}, "rev-vdW-DF2 against r²SCAN+rVV10": {"on_each_member's_sign": {"agree": 2, "disagree": 0}, "on_each_pair's_order": {"agree": 1, "disagree": 0}, "mean_difference": 0.295, "mean_absolute_difference_as_percent_of_the_mean_size": 18.7, "mean_absolute_difference_in_changes_between_members_as_percent_of_their_mean_size": 7.1}, "ωB97M-V against r²SCAN+rVV10": {"on_each_member's_sign": {"agree": 2, "disagree": 0}, "on_each_pair's_order": {"agree": 1, "disagree": 0}, "mean_difference": 0.12, "mean_absolute_difference_as_percent_of_the_mean_size": 7.6, "mean_absolute_difference_in_changes_between_members_as_percent_of_their_mean_size": 12.1}, "RPBE against r²SCAN+rVV10": {"on_each_member's_sign": {"agree": 1, "disagree": 0, "too_close_to_tell": 1}, "on_each_pair's_order": {"agree": 1, "disagree": 0}, "mean_difference": 1.21, "mean_absolute_difference_as_percent_of_the_mean_size": 77.1, "mean_absolute_difference_in_changes_between_members_as_percent_of_their_mean_size": 21.2}}}, {"quantity": "the adsorption energy, in eV", "methods_and_checks": ["Plane-wave PAW DFT on slabs in the DFT code, with no zero-point terms. A learned potential proposed the structures, r²SCAN+rVV10 converged them, and any other method is a single point on those. This sort of step missed our check against measurements. Against 4 measured apparent activation energies, of silanes with silica's OH and of water with Al–CH₃, with zero-point terms added, r²SCAN+rVV10 was off by 0.27 eV on average (31% of their mean size), and too low in 2. On the same structures the error was 0.26 eV (30%) in HSE06-D3(BJ), 0.28 eV (33%) in rev-vdW-DF2, 0.48 eV (56%) in RPBE. Of 5 differences over 0.3 eV between those cases, r²SCAN+rVV10 had the right sign in 3, and was off by 0.45 eV (55%) on average. One reference was measured in supercritical CO₂, and one is our slope through two measured rates. No barrier of a metal precursor, or on a nitride, was checked. As a rough test of energies, one molecule's ligand exchanges in r²SCAN+rVV10 released this share of a whole cycle's measured heat, which includes the film's condensation: 72% for Al₂O₃. RPBE has no dispersion term, so can put a state that dispersion binds, as it does a large adsorbed molecule, far too high. The methods' agreement is therefore also counted without it."], "members": [{"member": "Cl (monomer)", "note": "Its own record lists a doubt. In its adsorbed state a bond of the surface's own has already changed. Its barrier is out of a deeper well, in which a bond has already changed.", "r²SCAN+rVV10": -2.71, "HSE06-D3(BJ)": -2.74, "rev-vdW-DF2": -2.23, "RPBE": -0.85, "ωB97M-V": -2.73}, {"member": "Me (monomer)", "r²SCAN+rVV10": -1.61, "HSE06-D3(BJ)": -1.57, "rev-vdW-DF2": -1.28, "RPBE": -0.34, "ωB97M-V": -1.59}], "agreement": {"margin": 0.03, "all methods but RPBE": {"on_each_member's_sign": {"agree": 2, "disagree": 0}, "on_each_pair's_order": {"agree": 1, "disagree": 0}}, "all methods": {"on_each_member's_sign": {"agree": 2, "disagree": 0}, "on_each_pair's_order": {"agree": 1, "disagree": 0}}, "HSE06-D3(BJ) against r²SCAN+rVV10": {"on_each_member's_sign": {"agree": 2, "disagree": 0}, "on_each_pair's_order": {"agree": 1, "disagree": 0}, "mean_difference": 0.005, "mean_absolute_difference_as_percent_of_the_mean_size": 1.6, "mean_absolute_difference_in_changes_between_members_as_percent_of_their_mean_size": 6.4}, "rev-vdW-DF2 against r²SCAN+rVV10": {"on_each_member's_sign": {"agree": 2, "disagree": 0}, "on_each_pair's_order": {"agree": 1, "disagree": 0}, "mean_difference": 0.405, "mean_absolute_difference_as_percent_of_the_mean_size": 18.8, "mean_absolute_difference_in_changes_between_members_as_percent_of_their_mean_size": 13.6}, "ωB97M-V against r²SCAN+rVV10": {"on_each_member's_sign": {"agree": 2, "disagree": 0}, "on_each_pair's_order": {"agree": 1, "disagree": 0}, "mean_difference": 0.0, "mean_absolute_difference_as_percent_of_the_mean_size": 0.9, "mean_absolute_difference_in_changes_between_members_as_percent_of_their_mean_size": 3.6}, "RPBE against r²SCAN+rVV10": {"on_each_member's_sign": {"agree": 2, "disagree": 0}, "on_each_pair's_order": {"agree": 1, "disagree": 0}, "mean_difference": 1.56, "mean_absolute_difference_as_percent_of_the_mean_size": 72.5, "mean_absolute_difference_in_changes_between_members_as_percent_of_their_mean_size": 53.6}}}, {"quantity": "the reaction energy, in eV", "methods_and_checks": ["Plane-wave PAW DFT on slabs in the DFT code, with no zero-point terms. A learned potential proposed the structures, r²SCAN+rVV10 converged them, and any other method is a single point on those. This sort of step missed our check against measurements. Against 4 measured apparent activation energies, of silanes with silica's OH and of water with Al–CH₃, with zero-point terms added, r²SCAN+rVV10 was off by 0.27 eV on average (31% of their mean size), and too low in 2. On the same structures the error was 0.26 eV (30%) in HSE06-D3(BJ), 0.28 eV (33%) in rev-vdW-DF2, 0.48 eV (56%) in RPBE. Of 5 differences over 0.3 eV between those cases, r²SCAN+rVV10 had the right sign in 3, and was off by 0.45 eV (55%) on average. One reference was measured in supercritical CO₂, and one is our slope through two measured rates. No barrier of a metal precursor, or on a nitride, was checked. As a rough test of energies, one molecule's ligand exchanges in r²SCAN+rVV10 released this share of a whole cycle's measured heat, which includes the film's condensation: 72% for Al₂O₃. RPBE has no dispersion term, so can put a state that dispersion binds, as it does a large adsorbed molecule, far too high. The methods' agreement is therefore also counted without it."], "members": [{"member": "Cl (monomer)", "note": "Its own record lists a doubt. In RPBE another of its products lies lower. Its barrier is out of a deeper well, in which a bond has already changed.", "r²SCAN+rVV10": -1.93, "HSE06-D3(BJ)": -1.95, "rev-vdW-DF2": -1.61, "RPBE": -0.67, "ωB97M-V": -1.99}, {"member": "Me (monomer)", "r²SCAN+rVV10": -3.12, "HSE06-D3(BJ)": -3.08, "rev-vdW-DF2": -2.85, "RPBE": -2.36, "ωB97M-V": -3.1}], "agreement": {"margin": 0.03, "all methods but RPBE": {"on_each_member's_sign": {"agree": 2, "disagree": 0}, "on_each_pair's_order": {"agree": 1, "disagree": 0}}, "all methods": {"on_each_member's_sign": {"agree": 2, "disagree": 0}, "on_each_pair's_order": {"agree": 1, "disagree": 0}}, "HSE06-D3(BJ) against r²SCAN+rVV10": {"on_each_member's_sign": {"agree": 2, "disagree": 0}, "on_each_pair's_order": {"agree": 1, "disagree": 0}, "mean_difference": 0.01, "mean_absolute_difference_as_percent_of_the_mean_size": 1.2, "mean_absolute_difference_in_changes_between_members_as_percent_of_their_mean_size": 5.0}, "rev-vdW-DF2 against r²SCAN+rVV10": {"on_each_member's_sign": {"agree": 2, "disagree": 0}, "on_each_pair's_order": {"agree": 1, "disagree": 0}, "mean_difference": 0.295, "mean_absolute_difference_as_percent_of_the_mean_size": 11.7, "mean_absolute_difference_in_changes_between_members_as_percent_of_their_mean_size": 4.2}, "ωB97M-V against r²SCAN+rVV10": {"on_each_member's_sign": {"agree": 2, "disagree": 0}, "on_each_pair's_order": {"agree": 1, "disagree": 0}, "mean_difference": -0.02, "mean_absolute_difference_as_percent_of_the_mean_size": 1.6, "mean_absolute_difference_in_changes_between_members_as_percent_of_their_mean_size": 6.7}, "RPBE against r²SCAN+rVV10": {"on_each_member's_sign": {"agree": 2, "disagree": 0}, "on_each_pair's_order": {"agree": 1, "disagree": 0}, "mean_difference": 1.01, "mean_absolute_difference_as_percent_of_the_mean_size": 40.0, "mean_absolute_difference_in_changes_between_members_as_percent_of_their_mean_size": 42.0}}}]}